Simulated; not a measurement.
{"formula": "SrY2S4", "space_group": "Fd-3m", "property": "orbital make-up of the electronic states", "method": {"name": "r²SCAN+rVV10, with Löwdin's projections of the states", "program": "our DFT code", "known_error": "In our tests on 61 crystals, our DFT code and VASP agreed within 0.05 eV on a centre and 1 point on a share nine times in ten, but another choice of orbitals often changes a share by 10 to 60% of itself, and typically moves a centre by 0.1 eV, or by 0.3 for an early metal's d and 0.7 for a metal's p."}, "notes": ["Our DFT code projects the states on free atoms' orbitals, made orthogonal by Löwdin's method, and our own script averages over energy, so counts and shares are approximate.", "A shell's centre is the mean energy of the middle 80% of its filled states, over all its element's atoms, and its marks are the means around their 10% and 90% points. Its count includes its share of the bonds, so a formally empty shell has one too.", "Energies are from the valence-band top, and states are counted down to −17 eV. A shell may have gaps between its marks, so its centre is a mean and needn't be a level. Weight in a distant band can pull a mark far out, and the centre too.", "The shares of the highest filled and the lowest empty state are means over any states that are degenerate with them. Those within 0.3 eV can differ, since a flatter band nearby can outweigh that state.", "The rest of the states lies in shells that aren't named, such as most elements' outer s, or in no orbital, as between the atoms. Most metals' empty p shells aren't projected on, so their neighbours' counts and shares take in part of that weight.", "The empty d shell of Sr is projected on for the shares, and not for the counts.", "The d shells of Sr and Y are wide enough to take in part of the neighbours' states, so their weight in the filled states can be too high.", "The remaining notes are on the crystal's structure and ground state.", "The gap in r²SCAN+rVV10 is typically 20 to 30% too narrow, by our tests."], "caution": "The crystal's structure or ground state is in some doubt; see the notes after the results.", "values": {"filled_shells": {"Y 4d": {"electrons_per_atom": 1.7, "centre_eV": null, "lower_mark_eV": null, "upper_mark_eV": -0.9}, "S 3p": {"electrons_per_atom": 5.0, "centre_eV": -1.29, "lower_mark_eV": -2.4, "upper_mark_eV": -0.3}}, "shares_within_0.3_eV_of_the_valence_band_top_percent": {"S 3p": 93, "Sr 4d": 3, "Y 4d": 2, "the rest": 2}, "shares_within_0.3_eV_of_the_conduction_band_bottom_percent": {"Y 4d": 83, "Sr 4d": 9, "S 3p": 4, "the rest": 4}, "shares_of_the_highest_filled_state_percent": {"S 3p": 97, "the rest": 2}, "shares_of_the_lowest_empty_state_percent": {"Y 4d": 85, "Sr 4d": 11, "S 3p": 1, "the rest": 3}}, "structure": {"origin_choice": 2, "cell": {"a": 11.644}, "sites": [["Sr", "8a", 0.125, 0.125, 0.125], ["Y", "16d", 0.5, 0.5, 0.5], ["S", "32e", 0.2646, 0.2646, 0.2646]], "relaxed_in": "r²SCAN+rVV10", "starting_structure": "a calculated one from the Open Quantum Materials Database"}, "ground_state": {"method": "r²SCAN+rVV10", "program": "our DFT code", "energy_above_hull_meV_per_atom": 107, "magnetic_order": "none"}, "notes_on_the_results": {"notes": ["Part of Y 4d lies far down, among the s bands, which pull its lower mark down to −10.9 eV, and can pull its centre too, which comes out at −2.68 eV, so neither is given as a value.", "The remaining notes are on the crystal's structure and ground state.", "The crystal lies 107 meV per atom above another structure of this formula, one from the Materials Project in space group Pnma."]}, "run_times": {"this_property": ["Our DFT code, r²SCAN+rVV10 single point with density of states, 2 runs (14 atoms, 4×4×4 k-mesh, 9×9×9 k-mesh for the density of states): 22 to 25 s each on 16 vCPUs (Intel Xeon).", "Of these, the runs added for the analysis of the shells (methods run: r²SCAN+rVV10) used 6.7 vCPU-minutes.", "Of these, the runs added for the analysis of the band edges (methods run: r²SCAN+rVV10) used 5.9 vCPU-minutes.", "A calculation may also rest on runs that weren't added for it."]}}